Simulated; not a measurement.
{"formula": "BiSeI", "space_group": "Pnma", "property": "relaxed structure and ground state", "method": {"name": "r²SCAN+D4", "program": "dft", "in_general": "The crystal is relaxed with density functional theory in a plane-wave PAW code, using r²SCAN+D4, with spin. That is r²SCAN, a meta-GGA functional, with the D4 correction for dispersion forces. DFT starts from a learned potential's guess (PET-MAD or PET-OMat) where that lies near the starting structure, and from the starting structure too where the guess goes far. A few collinear magnetic orders are tried wherever a moment survives, and the relaxation keeps the starting symmetry unless such an order lowers it. All this is at 0 K, for perfectly ordered crystals, without zero-point energy, spin–orbit coupling or a Hubbard U. D4 adds an attraction between pairs of atoms, whose strength goes by their elements, their numbers of neighbours and their estimated charges, and a term for triples. For many elements the pairs' strength can change abruptly with the number of neighbours, which put steps of up to 40 meV per atom in the energies of their measured crystals as we scaled the cells. Such steps turned up with Be, Na, Mg, K, Ca, Cr, Mn, Fe, Co, Ni, Rb, Sr, Tc, Ru, Pd, In, Sn, Cs, Ba, Eu, Re, Os, Tl and Pb, though seldom with some of them. Smaller ones, of up to about 7 meV per atom, also turned up with some of the other elements, most often Mo and W.", "caveats": ["Spin–orbit coupling, which is left out, may narrow this gap. In our tests on 266 insulators with bismuth, pooled over methods from PBE and r²SCAN to hybrids and G₀W₀, it took 0.45 eV off the gap in the median, and up to 1.7."]}, "structure": {"cell": {"a": 8.858, "b": 4.237, "c": 10.764}, "sites": [["Bi", "4c", 0.1216, 0.25, 0.1287], ["Se", "4c", 0.3313, 0.25, 0.4536], ["I", "4c", 0.0165, 0.25, 0.6754]], "relaxed_in": "r²SCAN+D4", "starting_structure": "a measured one from the Crystallography Open Database", "before_relaxation": {"space_group": "Pnma", "cell": {"a": 8.697, "b": 4.221, "c": 10.574}, "sites": [["Bi", "4c", 0.1285, 0.25, 0.1275], ["Se", "4c", 0.3306, 0.25, 0.4485], ["I", "4c", 0.0149, 0.25, 0.6718]]}}, "values": {"volume_Å3_per_atom": 33.67, "density_g_per_cm3": 6.82, "formation_energy_eV_per_atom": -0.492, "band_gap_eV": 1.86, "least_direct_gap_eV": 1.88, "magnetic_order": "none"}, "measured": ["Measured at an unlisted temperature: a = 8.697 Å, b = 4.221 Å and c = 10.574 Å (Braun and DiSalvo, Acta Crystallographica C, 2000; COD 2010577). The relaxed volume is 4.1% larger. In the measured cell, the relaxed fractional coordinates put every atom within 0.07 Å of its measured place."], "notes_on_the_results": {"notes": ["Relaxed BiSeI: space group Pnma, 12 atoms in the primitive cell, 33.67 Å³ per atom, 6.82 g/cm³", "Neighbours: Bi has 3 Se (1 at 2.72 and 2 at 2.87 Å) and 4 I (2 at 3.23 and 2 at 3.88 Å) [1 more Se at 3.96 Å]. Se has 3 Bi (1 at 2.72 and 2 at 2.87 Å). I has 4 Bi (2 at 3.23 and 2 at 3.88 Å, the nearest two 82° apart).", "The strongest bonds, judged by their lengths, form chains, and the shortest contact between those is Se–I at 3.67 Å.", "Formation energy: −0.492 eV per atom, from rhombohedral Bi (space group R-3m), trigonal Se (space group P3_121) and solid I₂ (space group Cmce).", "Magnetism: no moments survive from a start with parallel spins.", "Band gap (r²SCAN+D4): 1.86 eV, indirect, from a point near k = (0.06, 0, 0.42) to a point near k = (0.3, 0, 0.39). At their nearest, the two edges' k-points lie 0.17 Å⁻¹ apart. The least direct gap is 1.88 eV, at a point near k = (0.28, 0, 0.36). Spin–orbit coupling, which is left out, may narrow this gap. In our tests on 266 insulators with bismuth, pooled over methods from PBE and r²SCAN to hybrids and G₀W₀, it took 0.45 eV off the gap in the median, and up to 1.7. Here k is in the reciprocal axes of the conventional cell."]}, "run_times": {"this_calculation": ["r²SCAN+D4 single point (12 atoms, 30 k-points, spin-polarised): 29 s on 4 vCPUs (AMD EPYC).", "r²SCAN+D4 relaxation (12 atoms, 30 k-points, 8 steps): 61 s on 4 vCPUs (AMD EPYC).", "r²SCAN+D4 relaxation (12 atoms, 108 k-points, 2 steps): 11 s on 16 vCPUs (Intel Xeon).", "r²SCAN+D4 single point with band energies, 3 runs (12 atoms, 36 k-points): from 7 s (bands at 43 k-points) to 33 s (bands at 53 k-points) on 16 vCPUs, summing to 50 s.", "r²SCAN+D4 single point with band energies (12 atoms, 36 k-points, bands at 17 k-points): 30 s on 4 vCPUs (AMD EPYC).", "Together these used 24 vCPU-minutes."]}}